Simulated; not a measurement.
{"formula": "Pt5Ag4", "space_group": "I4/mmm", "property": "Bader charges", "method": {"name": "r²SCAN, with Bader's analysis of the density", "program": "our DFT code", "known_error": "In our tests on over 100 crystals, our DFT code's and VASP's mean charges of an element differed by 0.01 e in the median, and by about 0.3 e at most, in perchlorates, where our DFT code's match a calculation with all the electrons."}, "notes": ["Sites are numbered by element in the order of the structure's list, and are given only where an element's atoms differ by 0.05 e or more.", "A Bader charge is not an oxidation state: in a salt it's usually smaller, and in an alloy it also counts how the atoms share the space.", "Our own script averages the atoms' charges, and gives any maximum of the density on a bond between two like atoms of a non-metal or metalloid to those atoms.", "Electrons between the atoms, as in an electride, count as an atom's unless the density has a maximum there.", "The values leave out spin–orbit coupling."], "structure": {"cell": {"a": 8.555, "c": 3.928}, "sites": [["Pt", "2a", 0, 0, 0], ["Pt", "8h", 0.3344, 0.3344, 0], ["Ag", "8i", 0.3322, 0, 0]], "relaxed_in": "r²SCAN", "starting_structure": "a calculated one from the Alexandria database"}, "values": {"mean_charges_e": {"Pt": -0.19, "Ag": 0.24}, "charges_of_unlike_sites_e": {"Pt1": -0.14, "Pt2": -0.2}, "mean_basin_volumes_Å3": {"Pt": 17.1, "Ag": 14.6}}, "ground_state": {"method": "r²SCAN", "program": "our DFT code", "energy_above_hull_meV_per_atom": 73, "magnetic_order": "none"}, "notes_on_the_results": {"notes": ["The remaining notes are on the crystal's structure and ground state.", "Spin–orbit coupling takes the ground state's density of states at the Fermi level from 0.44 to 0.55 per eV per atom."]}, "run_times": {"this_property": ["Our DFT code, r²SCAN single point with Bader charges (9 atoms, 648 k-points): 37 s on 4 vCPUs (Intel Xeon)."]}}